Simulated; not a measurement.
{"formula": "Cs3Sb", "space_group": "Fm-3m", "property": "infrared spectrum", "method": {"name": "r²SCAN+rVV10, from the harmonic vibrations at Γ and the Born charges, with the response to a field in r²SCAN", "program": "dft", "known_error": "In our tests of r²SCAN on 200 measured infrared and Raman lines of 41 crystals, half of the frequencies were within 1.6% and nine in ten within 7%, soft ones worst, but no intensity was compared with a measurement."}, "notes": ["By symmetry, the optical modes are T2g, seen in Raman spectra alone; and 2T1u, seen in infrared spectra alone.", "Only a few kinds of bond are examined in naming a mode's motion, so it may also stretch others.", "The lines are at their harmonic, transverse frequencies. Stability away from Γ wasn't calculated. Intensities are areas, averaged over directions and for a mole of the formula as it's written. A relative one has the largest as 100, and is null where symmetry forbids the line. Only the main shares of the kinetic energy are given.", "The values leave out spin–orbit coupling.", "The remaining notes are on the crystal's structure and ground state.", "The gap in r²SCAN+rVV10 is typically 20 to 30% too narrow, by our tests.", "With spin–orbit coupling a gap in r²SCAN+rVV10 is usually too narrow, so it needn't be nearer the real one than the gap without."], "caution": "Some of these results are doubtful; see the notes after them.", "structure": {"cell": {"a": 9.084}, "sites": [["Cs", "4a", 0, 0, 0], ["Cs", "8c", 0.25, 0.25, 0.25], ["Sb", "4b", 0.5, 0.5, 0.5]], "relaxed_in": "r²SCAN+rVV10", "starting_structure": "a calculated one from the Materials Project"}, "values": {"infrared_active_lines": 2, "strongest_line_cm-1": 46, "its_intensity_km_per_mol": 170, "total_intensity_km_per_mol": 314, "highest_polar_longitudinal_frequency_cm-1": 94, "lines": [{"frequency_cm-1": 46, "symmetry": "T1u", "relative_intensity": 100, "raman_active": false, "kinetic_energy": "Cs 68%, Sb 32%", "motion": "stretches Cs–Sb"}, {"frequency_cm-1": 61, "symmetry": "T2g", "relative_intensity": null, "raman_active": true, "kinetic_energy": "Cs 100%"}, {"frequency_cm-1": 77, "symmetry": "T1u", "relative_intensity": 85, "raman_active": false, "kinetic_energy": "Cs 56%, Sb 44%", "motion": "stretches Cs–Sb"}]}, "ground_state": {"method": "r²SCAN+rVV10", "program": "dft", "energy_above_hull_meV_per_atom": 5, "magnetic_order": "none"}, "notes_on_the_results": {"notes": ["The second strongest line, at 77 cm⁻¹, is 85% as strong as the strongest, so a small error could make them change places.", "The Born charges, as means over directions and each element's atoms, are 1.05 for Cs and −3.14 for Sb. A line's dipole needn't follow from the mean Born charges, since their principal values run from 0.87 to 1.41 for Cs. A flat surface's strongest phonon polariton, at which the permittivity is −1, lies at 92 cm⁻¹, and most of its motion is that of lines of higher frequency than the one at 46 cm⁻¹.", "The remaining notes are on the crystal's structure and ground state.", "The crystal lies 5 meV per atom above another structure of this formula, one from our own calculations in space group Pmmn."]}, "run_times": {"this_property": ["r²SCAN+rVV10 finite-difference Γ-point phonons with their ground state (4 atoms, 5×5×5 k-mesh): 43 s on 4 vCPUs (Intel Xeon).", "r²SCAN DFPT permittivity and Born charges with their ground state (4 atoms, 5×5×5 k-mesh, further k-points of its own for the field's response): 17 s on 4 vCPUs (AMD EPYC).", "Together these used 4.0 vCPU-minutes."]}}